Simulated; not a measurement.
{"formula": "Mn3Sb", "space_group": "Pm-3m", "property": "plasma frequency and Fermi velocity", "method": {"name": "r²SCAN", "program": "The DFT code and BoltzTraP2 26.3.1", "known_error": "In our tests on 28 metals, its plasma frequencies missed the measured ones by 13% in the median and were mostly too high, most of all in the magnets Fe and FeSn, at 1.7 and 2.6 times the measured."}, "notes": ["BoltzTraP2 interpolated the bands from 693 irreducible k-points. The sums over the Fermi surface are at 300 K, without spin–orbit coupling, averaged over magnetic domains. The plasma frequency is Drude's, unscreened. All electrons are taken to have one mean free path λ, which isn't calculated. Correlations that make electrons heavier are left out.", "These are the figures of the magnetic order that is given, and can change much with that order.", "The remaining notes are on the crystal's structure and ground state.", "r²SCAN can give a metal moments that are too large, or that the real one lacks, and can choose the wrong order.", "r²SCAN's large moments on Mn made several metals' volumes over 5% too large in our tests."], "caution": "The crystal's structure or ground state is in some doubt; see the notes after the results.", "values": {"plasma_frequency_eV": 3.71, "rms_fermi_velocity_1e5_m_per_s": 3.44, "resistivity_times_mean_free_path_1e-16_ohm_m2": 13.8, "spin_polarisation_of_current_percent": -2}, "structure": {"cell": {"a": 4.022}, "sites": [["Mn", "3c", 0, 0.5, 0.5], ["Sb", "1a", 0, 0, 0]], "relaxed_in": "r²SCAN", "starting_structure": "a calculated one from the Materials Project"}, "ground_state": {"method": "r²SCAN", "program": "dft", "energy_above_hull_meV_per_atom": 57, "magnetic_order": "ferrimagnetic"}, "notes_on_the_results": {"notes": ["The mean plasma frequency is 2.60 eV for the majority spin and 2.65 eV for the minority spin, which add in squares. In these sums the two spins have 0.19 and 0.54 states per eV and atom, with root-mean-square velocities of 4.75 and 2.85 × 10⁵ m/s. With one relaxation time, the current's spin polarisation is 2%, in favour of the minority spin.", "The remaining notes are on the crystal's structure and ground state.", "The crystal lies 57 meV per atom above another structure of this formula, one built by analogy with a form of Mn₃As, in space group Cmcm.", "A non-collinear magnetic order, of which none was calculated, is likely to be lower.", "In its magnetic order, a distortion strains the crystal by up to 1.5%, which is averaged out in the structure that is given."]}, "run_times": {"this_property": ["r²SCAN single point with band energies, 5 runs (4 atoms, 3,456 k-points, spin-polarised): from 10 s (bands at 115 k-points) to 14 s (bands at 320 k-points) on 16 vCPUs (AMD EPYC), summing to 59 s.", "BoltzTraP2, band interpolation and Boltzmann transport, 3 runs (4 atoms, 9 bands): from 10 s (292 irreducible k-points) to 12 s (693 irreducible k-points) on 4 vCPUs (AMD EPYC), summing to 34 s.", "Together these used 18 vCPU-minutes."]}}